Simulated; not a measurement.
{"formula": "NH4AsO2", "space_group": "P2_1/c", "property": "band gap", "method": {"name": "HSE06, without phonons or spin–orbit coupling, but for the values that name the coupling", "program": "dft"}, "notes": ["HSE06's band edges were sought on its k-mesh, at points where the ground state's bands lie at or near their edges, and where its own levels pointed to a narrower gap. So a place that symmetry doesn't fix is usually taken from those bands, and is only rough.", "Coordinates of k are in the reciprocal axes of the conventional cell."], "values": {"band_gap_eV": 4.89, "gap_type": "indirect", "valence_top_at": "near k = (0.25, 0, 0.06)", "conduction_bottom_at": "near k = (0.5, 0.37, 0)", "least_direct_gap_eV": 5.16, "least_direct_gap_at": "near k = (0.29, 0, 0)", "band_gap_with_spin_orbit_eV": 4.89}, "structure": {"cell": {"a": 5.129, "b": 4.746, "c": 12.138, "beta": 87.51}, "sites": [["N", "4e", 0.2475, 0.2456, 0.4955], ["H", "4e", 0.0922, 0.251, 0.9433], ["H", "4e", 0.2395, 0.063, 0.5438], ["H", "4e", 0.2382, 0.0772, 0.0471], ["H", "4e", 0.422, 0.2502, 0.9493], ["As", "4e", 0.2835, 0.7236, 0.2491], ["O", "4e", 0.2346, 0.7428, 0.6099], ["O", "4e", 0.3823, 0.144, 0.7497]], "relaxed_in": "r²SCAN+rVV10", "starting_structure": "a measured one from the Crystallography Open Database"}, "ground_state": {"method": "r²SCAN+rVV10", "program": "dft", "energy_above_hull_meV_per_atom": 0, "band_gap_eV": 4.05, "magnetic_order": "none"}, "notes_on_the_results": {"notes": ["Spin–orbit coupling doesn't change the gap in r²SCAN on this structure, and so is taken not to change HSE06's.", "The remaining notes are on the crystal's structure and ground state.", "Its volume ends 6% smaller than in the measured structure from which it began. The calculation leaves out thermal and zero-point expansion."], "on_the_method": {"known_error": "In our tests on crystals other than halides to which it gave 4 to 6 eV, HSE06 missed 14 measured band gaps by 0.4 eV on average, nearly always too narrow, and 28 edges of absorption by as much, either way."}}, "run_times": {"this_property": ["HSE06 single point with band energies (32 atoms, 18 k-points, bands at 8 k-points): 31 s on 16 vCPUs (AMD EPYC).", "r²SCAN single point (32 atoms, 32 k-points): 10 s on 4 vCPUs (AMD EPYC).", "r²SCAN single point (32 atoms, 128 k-points): 13 s on 16 vCPUs (AMD EPYC).", "r²SCAN single point with band energies, 2 runs (32 atoms, 32 k-points): 7 s (bands at 27 k-points) and 9 s (bands at 84 k-points) on 16 vCPUs (AMD EPYC).", "r²SCAN+SOC single point with band energies (32 atoms, 32 k-points, with a search for the band edges over many further k-points): 15 s on 16 vCPUs (AMD EPYC).", "Together these used 21 vCPU-minutes.", "Of these, the runs added for a study of the band edges with spin–orbit coupling (methods run: r²SCAN, r²SCAN+SOC) used 12 vCPU-minutes.", "A calculation may also rest on runs that weren't added for it."]}}